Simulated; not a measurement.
{"fragment": "CH2CH2I", "formula": "C2H4I", "covered_by": "hfac*, 3 in the cell, or 1.9 a nm²", "abbreviations": {"hfac": "hexafluoroacetylacetonate, C5HO2F6"}, "face": "Ir(111)", "about": "Part of a network of reactions for the thermal atomic layer deposition of Ir on itself. The slab was cut from the crystal at rev-vdW-DF2's lattice (a = 3.859 Å), and is 11.1 Å thick, with its lowest 67% of atoms held. In rev-vdW-DF2's tests of this slab with Cl, CO and an adatom, a finer k-mesh than the energies' moved an energy of adsorption by up to 0.02 eV (1.0%), a wider cell (where the site was the same) by 0.05 eV (2.3%), and more held layers by 0.06 eV (2.9%), where the percentages are of those energies' mean size.", "method": "Plane-wave PAW DFT in our DFT code. rev-vdW-DF2 made the structures and vibrations, from starts that learned potentials proposed, and r²SCAN+rVV10, optB88-vdW and RPBE are single points on those structures. optB88-vdW is close kin to rev-vdW-DF2, so their agreement shows little. RPBE has no dispersion, so it binds large fragments too weakly, to the slab and to each other. A star marks what is adsorbed. Energies are electronic, with no zero-point energy unless they say so. PET-MAD ran with D3 dispersion. The slab is Ir150, with its lowest 100 atoms held, in a cell of 1.61 nm² by 30 Å, with a dipole correction. Its k-mesh is 2×2 shifted for structures and 3×3 shifted for energies, which are extrapolated from a Gaussian smearing of 0.2 eV. Each energy had a search for lower electronic states. rev-vdW-DF2's also tested for a magnet, and the other methods have spin only where it found one. In a bond or a structure the slab's atoms are marked (s) and the layer's (l), and z is from the slab's highest atom under the layer alone. Atoms count as bonded within 1.22 times the sum of their covalent radii plus 0.1 Å, and hollows of different stacking aren't told apart. Wavenumbers are with the slab held still, so by the reduced mass the stretch of a bond to one of its atoms is too low, by up to about half where that atom is much the lighter. The layer is held still too, so the stretch of a heavy atom's bond to one of its light atoms can be several times too low. The layer's copies are spectators, and whatever the equation names is added to them. Every structure has that same count, which stay whole on the slab but are arranged anew, and its energy is taken against the layer alone, as its own search arranged it, which needn't be the lowest way. What is added can squeeze the spectators into the rest of a small cell, which can cost more than on a wide face at this coverage. Only a metal atom that is added, bare or in a complex, may bond to spectators, and not if one of its ligands is their like. Any other bond to one counts as another species, and so as another step. Whether such a layer would form, or last at a process's temperature, isn't tested here.", "the_layer_alone_in_rev-vdW-DF2": {"copies_by_their_bonds": {"C to 1 Ir (×2); O to 1 Ir (×2)": 3}}, "known_errors": ["Against 9 binding energies of H, O and small molecules on Ru, Rh and Ir, derived from measurements, the mean absolute error was 0.33 eV (29% of the mean size) in rev-vdW-DF2, 0.49 (43%) in r²SCAN+rVV10, 0.33 (29%) in optB88-vdW and 0.29 (25%) in RPBE. In rev-vdW-DF2, all of them were too strong. RPBE's error is mostly that of NH₃ and two alkanes, which it binds too weakly or not at all. In rev-vdW-DF2, 7 differences between them of over 0.2 eV (0.61 on average) were 25% off, and 100% had the right sign. So rev-vdW-DF2 missed our pass mark (0.2 eV and 25%, with differences under 50% off and 85% right in sign). Trends between faces are barely tested. No measured case had a halogen, a precursor or a large ligand, or was on Mo or a compound.", "That check is of clean faces. Among spectators only two values were checked, water's binding among O on Ru and CO's barrier to burning among O on Rh (with 0.44 of a layer, against the measured 0.5), and the mean absolute error was 0.18 eV (20% of the mean size) in rev-vdW-DF2, 0.33 (37%) in r²SCAN+rVV10, 0.18 (21%) in optB88-vdW and 0.27 (30%) in RPBE. These are too few for a pass.", "A lower arrangement may exist. A fragment that is no step's reactant has seldom had such a start.", "Of 161 random states and tops on covered faces, a search twice as long from another seed found one lower by over 0.1 eV for 29 (18%), by 1.12 eV at most, and only a higher one for 25. It found one for 1 of the 2 that had none.", "In 14 random cases with no spin in the narrower cells, VASP's r²SCAN+rVV10 gave the saddles' heights over their two ends within 0.008 eV of this program's on average (1.0% of their mean size), and 0.04 eV at worst."], "search": "The learned potential PET-MAD relaxed 73 starts, and then 32 changes to the lowest. Some were set aside, as it broke up (23 starts). Another learned potential relaxed the lowest again. DFT relaxed 4 of the proposed structures.", "reaction": "2 CH4(g) + HI(g) → CH2CH2I* + 2.5 H2(g)", "its_energy_eV": {"covered": {"rev-vdW-DF2": 0.47, "r²SCAN+rVV10": 0.36, "optB88-vdW": 0.41, "RPBE": 2.39, "range": "2.03 eV, 224% of their mean size (0.11 eV without RPBE)", "signs": "agree"}, "clean": {"rev-vdW-DF2": 0.41, "r²SCAN+rVV10": 0.33, "optB88-vdW": 0.4, "RPBE": 1.79}}, "rise_from_the_clean_face_eV": {"rev-vdW-DF2": 0.06, "r²SCAN+rVV10": 0.03, "optB88-vdW": 0.01, "RPBE": 0.6, "range": "0.59 eV, 337% of their mean size (0.05 eV without RPBE)", "signs": "too near zero to tell"}, "in_rev-vdW-DF2": {"bonded": "C to 1 Ir; I to 3 Ir", "bonded_on_the_clean_face": "C to 1 Ir; I to 1 Ir", "bonds_to_the_slab_Å": {"C1–Ir(s)": [2.15], "I7–Ir(s)": [2.7, 2.76, 3.06]}, "own_bonds_Å": {"C1–H2": 1.11, "C1–H3": 1.1, "C1–C4": 1.48, "C4–H5": 1.1, "C4–H6": 1.1, "C4–I7": 2.28}, "bader_charge_e": 0.32, "bader_charges_e": {"C1": -0.11, "H2": 0.06, "H3": 0.02, "C4": -0.13, "H5": 0.06, "H6": 0.1, "I7": 0.33}, "work_function_eV": {"the_layer_alone": 6.14, "with_it": 5.64}, "wavenumbers_cm-1": "61 64 112 118 177 263 358 468 641 779 993 1003 1028 1099 1223 1367 1395 2891 2967 2973 3055", "to_the_nearest_spectators_Å": ["H6–O(l) 2.22", "I7–O(l) 3.33", "I7–F(l) 3.62"], "structure_Å": "C1 0.00 0.00 2.13; H2 0.61 -0.90 2.35; H3 0.61 0.89 2.36; C4 -1.19 -0.07 3.01; H5 -1.04 0.33 4.03; H6 -1.72 -1.03 3.00; I7 -2.81 1.33 2.22; Ir(s) -0.29 -0.04 0.00; Ir(s) -4.48 2.33 -0.14; Ir(s) -3.09 -0.04 -0.09; Ir(s) -1.66 2.33 -0.08; O(l) -1.81 -2.93 1.86; O(l) -2.86 4.65 2.00; F(l) -5.73 3.32 2.97"}, "notes": ["Some of the clean face's values are from a cell of another width."], "run_times": ["a search for a fragment's layers with the learned potential PET-MAD (234 atoms): 5,997 s on 16 vCPUs (AMD EPYC).", "anneals by molecular dynamics, and relaxations with a learned potential, and not DFT (192 atoms): 169 s on one shared H100.", "relaxations with a learned potential, and not DFT, 2 runs (192 to 199 atoms): 3 s each on one shared H100.", "rev-vdW-DF2 relaxation of a slab in our DFT code, 8 runs (192 to 199 atoms): 390 to 2,537 s each on 16 vCPUs (AMD EPYC, Intel Xeon).", "a run of our DFT code that needed more memory, 4 runs (192 to 199 atoms): 425 to 495 s each on 16 vCPUs (AMD EPYC, Intel Xeon).", "a run of our DFT code that needed more memory (192 atoms): 1,212 s on 32 vCPUs (AMD EPYC).", "rev-vdW-DF2 single point on a slab in our DFT code, with a search for lower electronic states (192 atoms): 1,584 s on 60 vCPUs (Intel Xeon).", "a search for a fragment's poses with the learned potential PET-MAD (157 atoms): 565 s on 16 vCPUs (AMD EPYC).", "a search for a fragment's poses among spectators with the learned potential PET-MAD (199 atoms): 1,047 s on 16 vCPUs (Intel Xeon).", "rev-vdW-DF2 single point on a slab in our DFT code, with a search for lower electronic states, 3 runs (192 to 199 atoms): 839 to 1,363 s each on 32 vCPUs (AMD EPYC).", "r²SCAN+rVV10 single point on a slab in our DFT code, with a search for lower electronic states, 2 runs (192 to 199 atoms): 1,039 to 1,408 s each on 16 vCPUs (AMD EPYC).", "optB88-vdW single point on a slab in our DFT code, with a search for lower electronic states, 2 runs (192 to 199 atoms): 342 to 357 s each on 16 vCPUs (AMD EPYC).", "RPBE single point on a slab in our DFT code, with a search for lower electronic states, 2 runs (192 to 199 atoms): 194 to 304 s each on 16 vCPUs (AMD EPYC).", "rev-vdW-DF2 single point on a slab in our DFT code, with a search for lower electronic states (192 atoms): 203 s on 16 vCPUs (AMD EPYC).", "rev-vdW-DF2 force constants of an adsorbate by finite differences in our DFT code, 2 runs (199 atoms): 1,343 to 1,527 s each on 16 vCPUs (AMD EPYC)."]}